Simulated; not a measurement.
{"formula": "MnCoNiIn", "space_group": "F-43m", "property": "magnetic ground state among collinear orders", "method": {"name": "r²SCAN", "program": "dft", "known_error": "On metals of V to Ni other than oxides and halides in our tests, it told rightly whether a magnet has a net moment or is an antiferromagnet in 82 of 96, made strong magnets' net moments 14% too large on average, and gave moments to 13 of 22 that have no magnetic order. Its competing phases and elements may have used any of our builds. Put on one zero, their energies agreed within 0.13 meV per atom in nine of ten, but about one magnetic run in fifty ended in another state."}, "notes": ["The moments are spins alone, and a site's is that within a sphere whose radius is about 0.4 of its atom's shortest bond.", "The polarisation is averaged over about 0.1 eV.", "Moments that are too large can reverse the polarisation's sign, as they do in iron.", "r²SCAN puts the magnetic metals Cr, Fe and Co too low in energy beside many of their compounds, so one that has been made can seem unstable, most of all where that element is among its competing phases.", "In our tests r²SCAN made most magnetic metals' net moments too large, a few by over half. A weak moment can be several times too large, and even a large one may not be real."], "caution": "Some of these results are doubtful; see the notes after them.", "values": {"magnetic_order": "ferromagnetic", "kind_of_order_is_decided_in_this_method": true, "net_moment_μB_per_formula_unit": 5.25, "magnetisation_T": 1.13, "site_moments_μB": {"Mn": 3.62, "Co": 1.42, "Ni": 0.48, "In": -0.06}, "spin_polarisation_at_fermi_level_percent": 22, "list_of_orders": [{"order": "parallel spins", "energy_meV_per_magnetic_atom": 0}, {"order": "spins opposed in 1/4 of the Co–Mn pairs at 2.60 Å, none of the Mn–Mn pairs at 4.25 Å and half of the Co–Co pairs at 4.25 Å", "energy_meV_per_magnetic_atom": 62}, {"order": "spins opposed in 1/4 of the Co–Mn pairs at 2.60 Å, half of the Mn–Mn pairs at 4.25 Å and none of the Co–Co pairs at 4.25 Å", "energy_meV_per_magnetic_atom": 112}, {"order": "Co opposed to Mn (spins opposed in all of the Co–Mn pairs at 2.60 Å, none of the Mn–Mn pairs at 4.25 Å and none of the Co–Co pairs at 4.25 Å)", "energy_meV_per_magnetic_atom": 326}]}, "structure": {"cell": {"a": 6.009}, "sites": [["Mn", "4a", 0, 0, 0], ["Co", "4c", 0.25, 0.25, 0.25], ["Ni", "4d", 0.75, 0.75, 0.75], ["In", "4b", 0.5, 0.5, 0.5]], "relaxed_in": "r²SCAN", "starting_structure": "a calculated one from the Open Quantum Materials Database"}, "ground_state": {"method": "r²SCAN", "program": "dft", "energy_above_hull_meV_per_atom": 62}, "notes_on_the_results": {"notes": ["By their coarse meshes of k-points, the list's energies can be several meV off.", "This is the lowest state found from ten collinear starts. The list's distances and energies, per Mn or Co atom, are from rougher runs with fewer k-points, on the structure relaxed from parallel spins. With the two compared states relaxed and with the full k-points, the best other state of short period (spins opposed in 1/4 of the Co–Mn pairs at 2.60 Å, half of Mn–Mn at 4.25 Å and half of Co–Co at 4.25 Å) lies 160 meV per Mn or Co atom higher. An order that turns over less often, as with two layers up and two down, or unevenly, as with one spin in four, lies closer to parallel spins, at +59 meV per Mn or Co atom with the full k-points, but isn't counted as the best other state. At least one more order whose period is longer than the shortest in its direction lies closer too, and isn't counted either. The list leaves out further states, from +139 up."]}}